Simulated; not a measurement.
{"formula": "Ti6Ir5Pd", "space_group": "C2/m", "property": "plasma frequency and Fermi velocity", "method": {"name": "r²SCAN", "program": "The DFT code and BoltzTraP2 26.3.1", "known_error": "In our tests on 28 metals, its plasma frequencies missed the measured ones by 13% in the median and were mostly too high, most of all in the magnets Fe and FeSn, at 1.7 and 2.6 times the measured."}, "notes": ["The sums over the Fermi surface are at 300 K, without spin–orbit coupling. The plasma frequency is Drude's, unscreened. All electrons are taken to have one mean free path λ, which isn't calculated. Correlations that make electrons heavier are left out.", "These are the figures of the magnetic order that is given, and can change much with that order.", "The remaining notes are on the crystal's structure and ground state.", "r²SCAN can give a metal moments that are too large, or that the real one lacks, and can choose the wrong order."], "caution": "Some of these results are doubtful; see the notes after them.", "structure": {"cell": {"a": 13.536, "b": 5.913, "c": 4.538, "beta": 99.25}, "sites": [["Ti", "4g", 0, 0.2447, 0], ["Ti", "8j", 0.1637, 0.247, 0.6995], ["Ir", "2c", 0, 0, 0.5], ["Ir", "4i", 0.1741, 0, 0.2077], ["Ir", "4i", 0.3291, 0, 0.799], ["Pd", "2d", 0, 0.5, 0.5]], "relaxed_in": "r²SCAN", "starting_structure": "a calculated one from the Alexandria database"}, "values": {"plasma_frequency_eV": 2.59, "rms_fermi_velocity_1e5_m_per_s": 2.57, "resistivity_times_mean_free_path_1e-16_ohm_m2": 21.4, "lowest_plasma_frequency_eV": 1.94, "highest_plasma_frequency_eV": 3.28, "resistivity_times_mean_free_path_along_best_axis_1e-16_ohm_m2": 13.8, "resistivity_times_mean_free_path_along_worst_axis_1e-16_ohm_m2": 38.2}, "ground_state": {"method": "r²SCAN", "program": "dft", "energy_above_hull_meV_per_atom": 18, "magnetic_order": "antiferromagnetic"}, "notes_on_the_results": {"notes": ["The plasma frequency is 3.28 eV along b, 2.39 at 24° from [10−1] and 1.94 at 30° from [101], with a root mean square of 2.59. On their own k-mesh, these sums have 0.58 states per eV and atom at the Fermi level.", "The resistivity times λ is 13.8 × 10⁻¹⁶ Ω m² along b, 24.2 at 29° from [10−1] and 38.2 at 24° from [101], with a harmonic mean of 21.4.", "A check of the slopes at some points suggests that the interpolation makes the plasma frequency about 4% too low."]}, "run_times": {"this_property": ["r²SCAN single point with band energies, 66 runs (24 atoms, 288 k-points, spin-polarised): from 78 s (bands at 58 k-points) to 3.3 min (bands at 278 k-points) on 16 vCPUs (AMD EPYC), summing to 2.9 h.", "BoltzTraP2, band interpolation and Boltzmann transport, 4 runs (24 atoms, 28 bands): from 5 s (58 irreducible k-points) to 15 s (1,214 irreducible k-points) on 4 vCPUs (AMD EPYC), summing to 34 s.", "BoltzTraP2, band interpolation and Boltzmann transport, 2 runs (24 atoms, 28 bands): 36 s (3,455 irreducible k-points) and 7.8 min (9,434 irreducible k-points) on 32 vCPUs.", "Together these used 51 vCPU-hours."]}}